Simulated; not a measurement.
{"formula": "CaMo6S8", "space_group": "R-3", "property": "relaxed structure and formation energy", "method": {"name": "r²SCAN", "program": "dft", "known_error": "On compounds other than oxides and halides in our tests, it missed measured formation enthalpies by 0.06 eV per atom and volumes by 1.6% on average. Its competing phases and elements may have used any of our builds. Put on one zero, their energies agreed within 0.13 meV per atom in nine of ten, but about one magnetic run in fifty ended in another state."}, "notes": ["A learned potential took the relaxation's first steps, and DFT finished it. No distortion of lower symmetry was looked for, except any that an order of spins or orbitals brings, so the crystal may be unstable against one.", "The hull is built from a list of measured and predicted phases of these elements, in the same method. Most of those were relaxed by a learned potential and then loosely by DFT, which in a few left the potential's cell as it was.", "In our tests the cohesive energies of 22 transition metals missed by 0.4 eV per atom on average, and a compound carries its elements' errors in proportion.", "The states at the Fermi level are averaged over about 0.1 eV.", "A label such as S1 counts that element's sites, in the structure's order.", "The formation energy is relative to fcc Ca, bcc Mo and orthorhombic S₈."], "structure": {"cell": {"a": 9.242, "c": 11.374}, "sites": [["Ca", "3a", 0, 0, 0], ["Mo", "18f", 0.0158, 0.1728, 0.4024], ["S", "6c", 0, 0, 0.2396], ["S", "18f", 0.0068, 0.3777, 0.251]], "relaxed_in": "r²SCAN", "before_relaxation": {"source": "a calculated one from the Materials Project", "space_group": "R-3", "cell": {"a": 9.235, "c": 11.39}, "sites": [["Ca", "3a", 0, 0, 0], ["Mo", "18f", 0.0157, 0.1732, 0.4024], ["S", "6c", 0, 0, 0.2402], ["S", "18f", 0.0066, 0.3774, 0.2509]]}}, "values": {"formation_energy_eV_per_atom": -1.029, "energy_above_hull_meV_per_atom": 0, "cohesive_energy_eV_per_atom": 5.0, "band_gap_eV": 0.0, "states_at_fermi_level_per_eV_per_atom": 0.68, "unenhanced_sommerfeld_coefficient_mJ_per_K2_per_mol_of_atoms": 1.61, "density_g_per_cm3": 5.16, "volume_Å3_per_atom": 18.7, "magnetic_order": "none", "dimensions_of_bonding": 3, "is_polar": false, "nearest_neighbours_Å": {"Mo–S": 2.4, "Ca–S": 2.72}, "neighbours": {"Ca": "8 S (2 at 2.72 and 6 at 3.10 Å, the nearest two 180° apart) [CaS₈ cube]", "Mo": "5 S at 2.40 to 2.59 Å and 5 Mo (2 at 2.65, 2 at 2.70 and 1 at 3.28 Å)", "S1": "3 Mo at 2.40 Å and 1 Ca at 2.72 Å", "S2": "4 Mo at 2.45 to 2.59 Å and 1 Ca at 3.10 Å"}, "lowest_mixture_of_other_formulas": [{"formula": "MoS2", "space_group": "P6_3/mmc", "share_of_atoms": 0.7, "formation_energy_eV_per_atom": -0.977, "structure_is_from": "the Materials Project"}, {"formula": "Mo", "share_of_atoms": 0.167}, {"formula": "CaS", "space_group": "Fm-3m", "share_of_atoms": 0.133, "formation_energy_eV_per_atom": -2.461, "structure_is_from": "the Materials Project"}], "energy_above_that_mixture_meV_per_atom": -17}, "measured": ["Measured: band gap 0 eV (Chevrel phase, a metal, no gap)."], "notes_on_the_results": {"notes": ["Through its 8 S, Ca shares edges with 6 Mo, and corners with 18 Mo. Through its 5 S, Mo shares edges with 1 Ca and 5 Mo, and corners with 3 Ca and 4 Mo (Mo–S–Mo 124 to 134°).", "No other structure of this formula was found to lie lower.", "The relaxed crystal is itself among the listed phases, one from the Materials Project, and the Materials Project or the COD lists a sample in its space group.", "No lower state came from starting with parallel or opposed spins. The first, coarse run had moments, which died in the relaxation.", "Its Fermi level lies about 0.3 eV below a gap of about 1.3 eV, with 2 holes between them for every 15 atoms."]}, "run_times": {"relaxation_and_ground_state": ["r²SCAN single point, 3 runs (15 atoms): from 9 s (32 k-points, spin-polarised) to 12 s (128 k-points, light settings) on 4 vCPUs (AMD EPYC), summing to 31 s.", "r²SCAN single point, 9 runs: from 6 s (15 atoms, 324 k-points) to 17 s (15 atoms, 112 k-points, spin-polarised, light settings) on 16 vCPUs (AMD EPYC), summing to 89 s.", "r²SCAN relaxation, 2 runs (15 atoms, 128 k-points, spin-polarised, 6 steps): 21 to 32 s each on 16 vCPUs (AMD EPYC).", "r²SCAN single point with band energies (15 atoms, 196 k-points, bands at 136 k-points): 12 s on 16 vCPUs (AMD EPYC).", "Together these used 43 vCPU-minutes."]}}